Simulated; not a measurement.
{"formula": "Sr3Au4Sn4", "space_group": "Immm", "property": "surface energy and work function", "of": {"face": "(1 0 0)", "termination": "Sr3Au4Sn4, with Sr3Au4Sn4 at 2.18 Å beneath it as cut"}, "method": {"name": "r²SCAN on a slab", "program": "dft", "known_error": "In our r²SCAN tests, work functions were 0.2 eV too low on average and up to 0.7 (37 faces of 16 crystals), and five elements' mean surface energies within 21% of measurement; compounds' are untested."}, "notes": ["The surface stress is rough: in our test on one face of a metal, it went from 0.8 to 1.9 N/m with the mesh and the thickness.", "The cut breaks 14.8 Sr–Au (3.46 to 3.53 Å), 11.8 Sr–Sn (3.49 to 3.65 Å), 3.0 Au–Sn (2.84 Å) and 3.0 Sn–Sn (3.22 Å) bonds per nm², for the two new faces together.", "The slab is bare and stoichiometric. A learned potential (PET-OMat) chose its cut and starting positions, from which r²SCAN relaxed it. A reconstruction may have been missed, and no other thickness was tried.", "The values leave out spin–orbit coupling."], "values": {"surface_energy_J_per_m2": 0.7, "work_function_eV": 3.41, "tensile_surface_stress_averaged_over_directions_N_per_m": 0.8, "outer_atoms_move_out_from_slab_middle_A": {"Sr": {"least": -0.45, "greatest": -0.08}, "Au": {"least": -0.38, "greatest": -0.07}, "Sn": {"least": -0.03, "greatest": 0.31}}}, "structure": {"cell": {"a": 4.366, "b": 4.711, "c": 28.678}, "sites": [["Sr", "2a", 0, 0, 0], ["Sr", "4j", 0.5, 0, 0.355], ["Au", "4i", 0, 0, 0.4518], ["Au", "4j", 0.5, 0, 0.1895], ["Sn", "4i", 0, 0, 0.2531], ["Sn", "4j", 0.5, 0, 0.095]], "relaxed_in": "r²SCAN", "starting_structure": "a calculated one from the Alexandria database", "slab": {"atoms": 55, "thickness_A": 10.9, "surface_cell": {"a": 4.71, "b": 28.68, "gamma": 90.0}}}, "ground_state": {"method": "r²SCAN", "program": "dft", "energy_above_hull_meV_per_atom": 46, "magnetic_order": "none"}, "run_times": {"this_property": ["The learned potential PET-OMat, first guess at the structure, which DFT may not use (11 atoms): 8 s on 4 vCPUs (Intel Xeon).", "The learned potential PET-OMat, screening and relaxations of candidate slabs, 3 runs (at most 112 atoms): from 55 s (1 face) to 4.3 min (15 faces) on 16 vCPUs (Intel Xeon), summing to 6.3 min.", "r²SCAN relaxation in a fixed cell, 3 runs (cell with vacuum, 6 steps): from 1.7 min (55 atoms, 16 k-points) to 6.0 min (110 atoms, 10 k-points) on 16 vCPUs (Intel Xeon), summing to 9.9 min.", "r²SCAN single point, 6 runs: from 43 s (11 atoms, 720 k-points) to 3.7 min (110 atoms, 14 k-points, cell with vacuum) on 16 vCPUs (Intel Xeon), summing to 14 min.", "Together these used 8.0 vCPU-hours.", "These runs were for 3 cuts of its faces together."]}}